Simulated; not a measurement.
{"formula": "ZrRuZn11", "space_group": "C2/m", "property": "electric field gradients and quadrupole couplings", "method": {"name": "r²SCAN", "program": "dft", "known_error": "In our tests on 74 crystals, 83 quadrupole couplings of various elements lay typically 10% from the measured ones, and within 25% four times in five, though small ones can be far off."}, "notes": ["The gradients are for atoms at rest. Vzz is the tensor's principal value of largest size. A coupling is the size of eQVzz/h, for the isotope's tabulated quadrupole moment Q (Stone, IAEA, INDC(NDS)-0833, 2021). A site's number counts its element's sites in the structure's order."], "caution": "Some of these results are doubtful; see the notes after them.", "values": {"sites": {"Zr": {"Vzz_1e21_V_per_m2": -6.78, "asymmetry": 0.1, "isotope": "91Zr", "quadrupole_coupling_size_MHz": 28.9, "highest_NQR_line_MHz": 8.64}, "Ru": {"Vzz_1e21_V_per_m2": 2.79, "asymmetry": 0.18, "isotope": "101Ru", "quadrupole_coupling_size_MHz": 31.0, "highest_NQR_line_MHz": 9.24}, "Zn1": {"Vzz_1e21_V_per_m2": -8.41, "asymmetry": 0.47, "Vzz_axis": "along a (towards a neighbouring Ru)", "isotope": "67Zn", "quadrupole_coupling_size_MHz": 24.8, "highest_NQR_line_MHz": 7.16}, "Zn2": {"Vzz_1e21_V_per_m2": 1.14, "asymmetry": 0.42, "Vzz_axis": "at 53° to its shortest bond (to Zn)", "isotope": "67Zn", "quadrupole_coupling_size_MHz": 3.35, "highest_NQR_line_MHz": 0.972}, "Zn3": {"Vzz_1e21_V_per_m2": -5.05, "asymmetry": 0.5, "Vzz_axis": "towards a neighbouring Ru", "isotope": "67Zn", "quadrupole_coupling_size_MHz": 14.9, "highest_NQR_line_MHz": 4.28}, "Zn4": {"Vzz_1e21_V_per_m2": -4.61, "asymmetry": 0.94, "Vzz_axis": "towards a neighbouring Ru", "isotope": "67Zn", "quadrupole_coupling_size_MHz": 13.6, "highest_NQR_line_MHz": 3.64}}}, "structure": {"cell": {"a": 5.083, "b": 12.431, "c": 6.503, "beta": 111.53}, "sites": [["Zr", "2a", 0, 0, 0], ["Ru", "2c", 0, 0, 0.5], ["Zn", "2d", 0, 0.5, 0.5], ["Zn", "4e", 0.25, 0.25, 0], ["Zn", "8j", 0.1059, 0.3935, 0.2121], ["Zn", "8j", 0.1569, 0.173, 0.3528]], "relaxed_in": "r²SCAN", "starting_structure": "a calculated one from the Alexandria database"}, "ground_state": {"method": "r²SCAN", "program": "dft", "energy_above_hull_meV_per_atom": 75, "magnetic_order": "none"}, "notes_on_the_results": {"notes": ["At Zn2, a coarser mesh of k-points changes the gradient by 6%.", "At Zr and Ru, a coarser mesh of k-points may change the gradient by up to a quarter, or by 0.04 × 10²¹ V/m² where it is small.", "Where the asymmetry is near 1, Vzz's sign and axis say little."]}, "run_times": {"this_property": ["r²SCAN single point with electric field gradients, 2 runs (13 atoms): 22 s (450 k-points) and 45 s (1,120 k-points) on 16 vCPUs (Intel Xeon)."]}}